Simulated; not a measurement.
{"formula": "SrCa4O5", "space_group": "C2/m", "property": "point defect", "of": {"defect": "Li on Sr's site"}, "method": {"name": "r²SCAN supercell at one k-point, searched from several starting structures in PBEsol, corrected for its size, and set against HSE06's band edges", "program": "VASP 6.6.1, with our DFT code for the band edges and the permittivity, and pydefect 0.10.1 for the correction", "known_error": "Twenty-four acceptors' levels were 0.26 eV from measured ones on average, and mostly too deep, and localised holes were up to 0.8 eV too deep; formation energies were 0.5 eV off for Schottky and Frenkel pairs, nearly all in halides, and a like calculation of neutral oxygen vacancies was 0.8 eV off."}, "notes": ["Charges from +1 to −1 were calculated, in a supercell of 80 atoms whose images lie 10.9 Å apart. There, at one mean-value k-point, away from Γ, VASP relaxed ten defect structures with PBEsol, and then, with r²SCAN, the best at each charge that the defect held. A relaxation stops, often at its first step in the second functional, once it is predicted to gain under 4 meV more in the first or 8 meV in the second, and that gain is counted. One that runs out of steps may have up to 50 meV left. The size correction (after Kumagai and Oba) uses a static permittivity of 15.0 to 16.1 by axis.", "The remaining notes are on the crystal's structure and ground state.", "The gap in r²SCAN is typically 20 to 30% too narrow, by our tests."], "caution": "Some of these results are doubtful; see the notes after them.", "values": {"host_band_gap_eV": 5.16, "stable_charges": [0, -1], "further_charges_may_be_stable": true, "transition_levels": [{"charges": "0/-1", "above_valence_band_eV": 0.91, "below_conduction_band_eV": 4.25, "kind": "hole localised at the defect"}], "formation_energy_with_fermi_level_at_valence_band_top_eV": {"+1": 1.88, "0": 1.53, "-1": 2.44}, "formation_energy_with_fermi_level_in_mid_gap_eV": -0.14, "growth_for_these_energies": {"favours_the_defect": "most", "chemical_potentials_from_elements_at_0_K_eV": {"Li": -2.42, "Sr": -4.85}, "in_equilibrium_with": ["the phases into which the crystal would decompose, in its place", "O₂ gas at 1000 K and 1 bar", "solid SrO from the Materials Project", "solid Li₂O from the Materials Project"]}, "unpaired_electrons": {"0": 1, "-1": 0}, "capture_of_a_carrier": {"charge_before": 0, "captures": "electron", "zero_phonon_line_eV": 4.25, "relaxation_energy_eV": 0.92, "mean_phonon_energy_meV": 52, "huang_rhys_factor": 17.7, "classical_barrier_to_nonradiative_capture_eV": 2.99, "emission_peak_if_radiative_eV": 3.33, "emission_width_at_300_K_eV": 0.59}}, "structure": {"cell": {"a": 11.429, "b": 3.44, "c": 8.452, "beta": 119.49}, "sites": [["Sr", "2a", 0, 0, 0], ["Ca", "4i", 0.1979, 0, 0.7962], ["Ca", "4i", 0.399, 0, 0.5952], ["O", "2c", 0, 0, 0.5], ["O", "4i", 0.2039, 0, 0.3082], ["O", "4i", 0.3951, 0, 0.1074]], "relaxed_in": "r²SCAN", "starting_structure": "a calculated one from the Alexandria database"}, "ground_state": {"method": "r²SCAN", "program": "our DFT code", "energy_above_hull_meV_per_atom": 20, "magnetic_order": "none"}, "notes_on_the_results": {"notes": ["Aligned by the mean electrostatic potential, HSE06's valence-band top lies 0.73 eV below r²SCAN's, and its conduction-band bottom 0.37 eV above r²SCAN's, whose gap is 4.06 eV with the supercell's settings. Unless it is said below, a deep level stays put while those edges move, so its depth changes by that edge's shift.", "At the level (0/−1) the hole is localised on a single O (one with 4 Ca and 1 Sr neighbours). Its energy is taken from the orbital that it empties, in the distorted cell with that orbital filled, since r²SCAN would spread it out, and moves with the valence-band top from r²SCAN to HSE06. It isn't known whether the defect can turn positive, since no starting structure put a second hole into the first one's distortion.", "At a charge of −1, it has 4 O at 2.19 to 2.57 Å, where Sr had 6 O at 2.50 Å (of which 2 O are now 2.79 Å away), and lies 0.3 Å off the site. At a charge of 0 the defect has the localised hole. 79% of its orbital is on one O. The O's 4 bonds to Ca, of 2.33 to 2.42 Å, lengthen by between 0.04 and 0.09 Å, and its bond to Sr, of 2.46 Å, lengthens by 0.10 Å. Farther out, one Li at 2.49 Å moves most, by 0.47 Å outwards.", "At a charge of +1 it or the atoms near it can rearrange, but the best such structure that was found misses being stable by 0.35 eV where it comes nearest: it has 5 O at 1.96 to 2.46 Å, where Sr had 6 O at 2.50 Å (of which 1 O is now 2.81 Å away), and lies 0.4 Å off the site, and one O atom has moved 1.2 Å towards the defect's site, and two O have formed a bond of 1.55 Å.", "These energies put the crystal 20 meV per atom above its competing phases of other formulas, which is within the functional's error, so it is taken as level with them, which narrows the chemical potentials' range or fixes them.", "At a charge of 0 the defect can capture an electron from the conduction-band bottom, which frees 4.25 eV. The atoms then move, by 2.0 amu^½ Å in mass-weighted distance, and give 0.92 eV to phonons, so the emission peaks at 3.33 eV. Of that relaxation, 0.39 eV is the correction for the cell's size, mostly for the ions' polarisation beyond it. The motion and its forces are only those within the cell. By the forces that set off that motion, the phonons' mean energy is 52 meV, and so the Huang–Rhys factor is 18. That makes the band 0.52 eV wide at half its height in the cold, and 0.59 eV at 300 K. The two states' parabolas cross 3.0 eV up, which is the classical barrier to capture without light. Any error in HSE06's gap passes into these energies. Stiff modes rule the phonons' mean energy, so the Huang–Rhys factor is a lower bound. In our tests in GaN, this method's emission peaks were 0.15 to 0.9 eV too low.", "By this method a hole also traps itself in the perfect crystal, by 0.26 eV, so no more than the rest of its depth binds it to the defect.", "O₂ is taken as no richer than at 1000 K and 1 bar, and all else is at 0 K. With the Fermi level less than 2.72 eV below the conduction-band bottom its energy is below zero, so it would form until it had pushed the Fermi level back.", "Only the nearest neighbours are listed, so longer bonds may be left out. HSE06 often makes so wide a gap too narrow, by a few tenths of an eV or, in the widest, by over 2 eV, so levels may lie further from one edge or both than is given, and one just inside the true gap may be missed. The edges' error also passes into the formation energies of charged states, and of those with a shallow or localised carrier."]}, "run_times": {"this_property": ["Our DFT code, r²SCAN single point (10 atoms, 81 k-points): 8 s on 4 vCPUs (AMD EPYC).", "Our DFT code, HSE06 single point (10 atoms, 36 k-points): 27 s on 16 vCPUs (AMD EPYC).", "Our DFT code, r²SCAN single point with band energies (10 atoms, 144 k-points, bands at 4 k-points): 10 s on 4 vCPUs (AMD EPYC).", "Our DFT code, r²SCAN DFPT Γ-point phonons, permittivity and Born charges with their ground state (10 atoms, 81 k-points, further k-points of its own for the field's response): 19 s on 16 vCPUs (AMD EPYC).", "pydefect, finite-size charge corrections, 17 runs: 2 to 3 s each on 4 vCPUs (Intel Xeon), summing to 35 s.", "Its runs, timed or not, include those on the perfect crystal, and any on an element, but not those behind its hull of competing phases."]}}